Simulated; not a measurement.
{"formula": "Cr3Pt5", "space_group": "Cmmm", "property": "orbital make-up of the electronic states", "method": {"name": "r²SCAN, with Löwdin's projections of the states", "program": "our DFT code", "known_error": "In our tests on 61 crystals, our DFT code and VASP agreed within 0.05 eV on a centre and 1 point on a share nine times in ten, but another choice of orbitals often changes a share by 10 to 60% of itself, and typically moves a centre by 0.1 eV, or by 0.3 for an early metal's d and 0.7 for a metal's p."}, "notes": ["Our DFT code projects the states on free atoms' orbitals, made orthogonal by Löwdin's method, and our own script averages over energy, so counts and shares are approximate.", "A shell's centre is the mean energy of the middle 80% of its filled states, over all its element's atoms, and its marks are the means around their 10% and 90% points. Its count includes its share of the bonds, so a formally empty shell has one too.", "Energies are from the Fermi level, and states are counted down to −12 eV, or −17 for Cr 3d. A shell may have gaps between its marks, so its centre is a mean and needn't be a level. Weight in a distant band can pull a mark far out, and the centre too.", "Densities of states are of both spins, and are converged to about 5%, except beside narrow peaks and in dips. Those at the Fermi level are averaged over about 0.1 eV, so beside a steep edge they take in its tail.", "The rest of the states lies in shells that aren't named, such as most elements' outer s, or in no orbital, as between the atoms. Most metals' empty p shells aren't projected on, so their neighbours' counts and shares take in part of that weight.", "These states are calculated without spin–orbit coupling, which would split Pt 5d.", "The remaining notes are on the crystal's structure and ground state.", "r²SCAN puts the magnetic metals Cr, Fe and Co too low in energy beside many of their compounds, so one that has been made can seem unstable, most of all where that element is among its competing phases.", "r²SCAN can give a metal moments that are too large, or that the real one lacks, and can choose the wrong order.", "r²SCAN's large moments on Cr made several metals' volumes over 5% too large in our tests."], "values": {"filled_shells": {"Cr 3d": {"electrons_per_atom": 4.9, "centre_eV": -2.03, "lower_mark_eV": -5.1, "upper_mark_eV": -0.4}, "Pt 5d": {"electrons_per_atom": 8.9, "centre_eV": -3.75, "lower_mark_eV": -6.0, "upper_mark_eV": -1.2}}, "states_at_the_fermi_level_per_eV_per_atom": 0.85, "mean_states_per_eV_per_atom_in_ranges_from_the_fermi_level": {"−1.5 to 0 eV": 1.14, "−0.3 to 0 eV": 0.99, "0 to 0.3 eV": 0.86, "0 to 1.5 eV": 0.43}, "shares_at_the_fermi_level_percent": {"Pt 5d": 49, "Cr 3d": 41, "the rest": 9}, "states_at_the_fermi_level_per_eV_per_atom_of_its_element": {"Cr 3d": 0.94, "Pt 5d": 0.67}}, "structure": {"cell": {"a": 7.766, "b": 7.704, "c": 3.902}, "sites": [["Cr", "2a", 0, 0, 0], ["Cr", "4h", 0.2548, 0, 0.5], ["Pt", "2b", 0.5, 0, 0], ["Pt", "4e", 0.25, 0.25, 0], ["Pt", "4j", 0, 0.2399, 0.5]], "relaxed_in": "r²SCAN", "starting_structure": "a calculated one from the Alexandria database"}, "ground_state": {"method": "r²SCAN", "program": "our DFT code", "energy_above_hull_meV_per_atom": 27, "magnetic_order": "ferrimagnetic"}, "notes_on_the_results": {"notes": ["Within 1.5 eV of the Fermi level the density of states, per eV and atom and averaged over about 0.1 eV, is highest (1.47) at −1.30 eV. Within 1.5 eV of the Fermi level it is lowest (0.13) at +1.35 eV."]}, "run_times": {"this_property": ["Our DFT code, r²SCAN single point with density of states (8 atoms, 441 k-points, 2,448-point k-mesh for the density of states, spin-polarised): 47 s on 16 vCPUs (AMD EPYC)."]}}